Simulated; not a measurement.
{"formula": "CsMnP", "space_group": "P4/nmm", "property": "dielectric response", "method": {"name": "r²SCAN+rVV10 finite displacements for the vibrations and the Born charges, by forces and Berry phases, and HSE06 perturbation theory for the electronic permittivity, at 0 K, in its magnetic order", "program": "dft", "known_error": "In our tests of this method on magnetic insulators in which HSE06 gave a value, most of them with a U, the electronic permittivity was typically 5% from the measured one (12 crystals, whose mean errors reached 10%), and the static one typically 7% (15, many measured at room temperature, whose mean errors reached 21%), but no tested crystal was made of layers or chains."}, "notes": ["Perturbation theory here doesn't take r²SCAN with spin, so the electronic permittivity is HSE06's, on the same structure.", "The indices and the reflectance, at normal incidence, hold well below the gap and above the vibrations, and the polarisability is by Clausius and Mossotti's relation. A single permittivity is a mean over directions, and the single index and the reflectance follow from the mean electronic permittivity. The principal indices are listed lowest first, and the birefringence is their spread.", "Tensors have x along a and y in the plane of a and b, and a Born tensor is that of the atom at its site's listed position, with a row for each direction of the field.", "The listed frequencies are harmonic, at Γ and transverse, with each degenerate set given once. Stability away from Γ wasn't calculated.", "The remaining notes are on the crystal's structure and ground state.", "Without a U, the gap in r²SCAN+rVV10 of a compound with moments on an open d shell can be several times too narrow.", "r²SCAN+rVV10 can choose the wrong magnetic order, or give one to a crystal that really has none."], "caution": "Some of these results are doubtful; see the notes after them.", "structure": {"origin_choice": 2, "cell": {"a": 4.222, "c": 8.854}, "sites": [["Cs", "2c", 0.25, 0.25, 0.3483], ["Mn", "2a", 0.75, 0.25, 0], ["P", "2c", 0.25, 0.25, 0.8519]], "relaxed_in": "r²SCAN+rVV10", "starting_structure": "a measured one from the Crystallography Open Database"}, "values": {"static_permittivity": 10.3, "electronic_permittivity": 6.98, "ionic_permittivity": 3.36, "refractive_index": 2.64, "principal_refractive_indices": [2.366, 2.769, 2.769], "birefringence": 0.403, "reflectance_below_the_gap": 0.203, "electronic_polarisability_Å3_per_formula_unit": 12.5, "static_permittivity_tensor": [[11.7, 0, 0], [0, 11.7, 0], [0, 0, 7.72]], "electronic_permittivity_tensor": [[7.67, 0, 0], [0, 7.67, 0], [0, 0, 5.6]], "born_charges_e": [{"site": "Cs", "mean": 1.3, "tensor": [[1.27, 0, 0], [0, 1.27, 0], [0, 0, 1.35]]}, {"site": "Mn", "mean": 1.14, "tensor": [[1.64, 0, 0], [0, 1.64, 0], [0, 0, 0.13]]}, {"site": "P", "mean": -2.43, "tensor": [[-2.91, 0, 0], [0, -2.91, 0], [0, 0, -1.48]]}], "infrared_active_frequencies_cm-1": [87, 111, 274, 294], "permittivity_that_each_adds": [0.9, 0.59, 1.76, 0.12], "other_optical_frequencies_cm-1": [63, 86, 155, 166, 258, 270], "highest_polar_longitudinal_frequency_cm-1": 318}, "ground_state": {"method": "r²SCAN+rVV10", "program": "dft", "energy_above_hull_meV_per_atom": 0, "magnetic_order": "antiferromagnetic"}, "notes_on_the_results": {"notes": ["Of the 3.36 that the ions add to the mean permittivity, 1.76 comes from the vibration at 274 cm⁻¹ (kinetic energy 70% P and 30% Mn), 0.90 from that at 87 cm⁻¹ (45% Mn, 39% Cs and 16% P) and 0.59 from that at 111 cm⁻¹ (39% Cs, 39% Mn and 22% P). The polar vibrations' mean frequency, weighted by what each adds and taken over inverse squares, is 132 cm⁻¹.", "The lowest optical vibration's kinetic energy is 99% Cs, and the highest one's 64% P and 36% Mn.", "Where the gap without exact exchange is narrow or closed, as it is here, HSE06's electronic permittivity can be far off.", "Whether it has a gap depends on its magnetic state, since it is a metal in at least one other that was tried.", "The structure's symmetry forbids piezoelectricity.", "For comparison, the crystal was relaxed again and calculated wholly in PBEsol, with a U of 3.9 eV on Mn, without dispersion forces. Its volume there is 3.6% larger. Its gap on the k-mesh is then 1.19 eV. That gives a mean electronic permittivity of 7.64 and a static one of 11.8, with the lowest vibration at 59 cm⁻¹. That relaxation, and any run in PBEsol with phonons or Berry phases, count in this record's times, but not in its values."]}, "run_times": {"this_property": ["r²SCAN+rVV10 finite-difference Γ-point phonons with their ground state (24 atoms, 64 k-points, spin-polarised): 4.7 min on 16 vCPUs (AMD EPYC).", "r²SCAN+rVV10 single point with Berry-phase polarisation, 16 runs (24 atoms, 162 k-points, spin-polarised): 20 s to 2.8 min each on 16 vCPUs (AMD EPYC), summing to 25 min.", "HSE06 single point (24 atoms, 25 k-points, spin-polarised): 51 s on 16 vCPUs (AMD EPYC).", "HSE06 DFPT permittivity and Born charges with their ground state (24 atoms, 25 k-points, further k-points of its own for the field's response, spin-polarised): 13 min on 32 vCPUs (AMD EPYC).", "PBEsol+U single point (24 atoms, 32 k-points, spin-polarised): 20 s on 4 vCPUs (AMD EPYC).", "PBEsol+U single point (24 atoms, 72 k-points, spin-polarised): 14 s on 16 vCPUs (AMD EPYC).", "PBEsol+U relaxation (24 atoms, 32 k-points, spin-polarised, 6 steps): 17 s on 16 vCPUs (AMD EPYC).", "PBEsol+U single point with band energies, 2 runs (24 atoms, 72 k-points, spin-polarised): 14 s (bands at 6 k-points) and 28 s (bands at 34 k-points) on 16 vCPUs (AMD EPYC).", "PBEsol+U DFPT Γ-point phonons, permittivity and Born charges with their ground state (24 atoms, 49 k-points, further k-points of its own for the field's response, spin-polarised): 4.7 min on 16 vCPUs (AMD EPYC).", "Together these used 17 vCPU-hours."]}}